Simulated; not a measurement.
{"formula": "MnTiSe3", "space_group": "C2/m", "property": "magnetic ordering temperature, exchange couplings and magnons", "method": {"name": "r²SCAN fit to collinear orders' energies, with a classical Monte Carlo", "program": "The DFT code and UppASD 6.0.2", "known_error": "On insulators in our tests, it came within a quarter of the measured ordering temperature for 8 of 17, and was mostly too high."}, "notes": ["These values belong to the calculated collinear order, which may well not be the real one, and another order would have others.", "The couplings are from the energies of collinear orders, with the relaxed crystal held. 19 runs were made, in cells of up to 20 atoms. The k-meshes have 90 to 192 points.", "The Curie–Weiss temperature is much rougher than an ordering temperature, and can have the wrong sign where couplings compete.", "With the same couplings, quantum spins S would have mean-field and Curie–Weiss temperatures (S + 1)/S times as large as these classical ones.", "For Cr, Mn, Fe and Ni, r²SCAN's couplings are about 1.2 to 2.2 times too strong (judging by Alaei et al., arXiv:2504.15764). Classical spins order too low, which partly hides that in the temperature.", "The remaining notes are on the crystal's structure and ground state.", "r²SCAN can choose the wrong magnetic order, or give one to a crystal that really has none."], "caution": "Some of these results are doubtful; see the notes after them.", "values": {"neel_temperature_K": null}, "structure": {"cell": {"a": 6.392, "b": 11.482, "c": 6.46, "beta": 109.53}, "sites": [["Mn", "4g", 0, 0.1615, 0], ["Ti", "4h", 0, 0.339, 0.5], ["Se", "4i", 0.2663, 0, 0.2569], ["Se", "8j", 0.2486, 0.3189, 0.2598]], "relaxed_in": "r²SCAN", "starting_structure": "a calculated one from the Alexandria database"}, "ground_state": {"method": "r²SCAN", "program": "dft", "energy_above_hull_meV_per_atom": 105, "magnetic_order": "antiferromagnetic", "kind_of_order_is_decided_in_this_method": false}, "notes_on_the_results": {"notes": ["The fit is too poor for any of the figures below to be given as a value. Such a misfit comes from couplings of more than two spins, from orbitals that are filled differently in different orders, or from longer couplings than could be fitted.", "They are fitted to E = −Σ J e·e over pairs of unit vectors, so a positive J favours parallel spins. There are 7 couplings, out to 7.4 Å, which take in those of longer bonds. Of the couplings, 5 are too small to tell from none, and taken as none. The fit misses the energies by 1.9 meV per spin, where those energies span 9.1 meV per spin. The spins are Mn 5.0 μB, by the orders' net moments. In this method it is a metal, whose couplings can reach much further than these cells show, so the fit is rougher than an insulator's.", "The chief couplings in meV, each with the first atom's number of such neighbours and how their spins lie: Mn–Mn +3.27 (1 at 3.71 Å, parallel), −1.31 (2 at 3.79 Å, opposed).", "All of one atom's couplings add up to: Mn +5.88 meV. In such a sum each counts as positive where it favours this order. In the model, parallel spins lie 2.6 meV per spin above this order, with the structure held.", "In the model this order is stable against every small turn, so no spiral, canting or other order lies lower.", "In a classical Monte Carlo (UppASD) it orders at 6.7 K, against 23 K in mean field. In one direction its order has next to no stiffness, since its layers or chains are hardly coupled or since couplings cancel, and a lone layer or chain of such spins never quite orders. So the Monte Carlo's figure is only an estimate: the temperature at which the order spreads across the finite sample that was simulated, or across one of its layers. Whether and where the real crystal orders would depend on its anisotropy and on quantum fluctuations, which are left out. The Curie–Weiss temperature is +2.5 K.", "Magnons, by UppASD's linear spin-wave theory without anisotropy: their band is 3.7 meV wide, and long waves travel at 0.68 km/s in the fastest direction. The long waves' speed in the slowest direction couldn't be settled. The higher magnons would be broadened by the electrons' spin flips.", "The remaining notes are on the crystal's structure and ground state.", "The magnetic order is undecided, since the lowest states are too close to rank with confidence.", "Calculated moments can open a gap as narrow as this crystal's in one that is really a metal, as r²SCAN's do in TaSe₂, though a real gap may also be wider."]}, "run_times": {"this_property": ["r²SCAN single point, 19 runs (spin-polarised): from 14 s (10 atoms, 192 k-points) to 1.9 min (20 atoms, 96 k-points) on 16 vCPUs, summing to 11 min.", "UppASD, classical Heisenberg Monte Carlo temperature scan with the model's ground state and spin waves (4 spins and 6 couplings per cell, supercells of some thousands of spins): 32 s on 16 vCPUs (AMD EPYC).", "Together these used 3.1 vCPU-hours."]}}